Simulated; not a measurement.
{"step": "CH3NH2* → CH3NH* + H*", "face": "IrSi(011)", "about": "Part of a network of reactions for the thermal atomic layer deposition of IrSi on itself. The slab was cut from the crystal at rev-vdW-DF2's lattice (a = 5.556, b = 3.295, c = 6.265 Å), and is 7.4 Å thick, with its lowest 50% of atoms held and Si outermost. In rev-vdW-DF2 it had the lowest surface energy, by only 1 to 3%, of 38 endings of 9 low-index faces that aren't polar, each in its smallest cell, at chemical potentials midway between those of the film's equilibria with its two neighbouring solids. In rev-vdW-DF2's tests of this slab with Cl, CO and an adatom, a finer k-mesh than the energies' moved an energy of adsorption by up to 0.03 eV (1.6%), and more held layers by 0.07 eV (4.1%), where the percentages are of those energies' mean size.", "method": "Plane-wave PAW DFT in our DFT code. rev-vdW-DF2 made the structures and vibrations, from starts that learned potentials proposed, and r²SCAN+rVV10, optB88-vdW and RPBE are single points on those structures. optB88-vdW is close kin to rev-vdW-DF2, so their agreement shows little, and RPBE has no dispersion, so it binds large fragments too weakly. A star marks what is adsorbed. Each fragment is alone in its cell on a clean face, where a film that grows is crowded and rough. Energies are electronic, with no zero-point energy unless they say so. The slab is Ir48Si48, with its lowest 48 atoms held, in a cell of 1.57 nm² by 25 Å, with a dipole correction. Its k-mesh is 2×2 shifted for structures and 2×2 shifted for energies, which are extrapolated from a Gaussian smearing of 0.2 eV. Each energy had a search for lower electronic states. rev-vdW-DF2's also tested for a magnet, and the other methods have spin only where it found one. Wavenumbers are with the slab held still, so by the reduced mass the stretch of a bond to one of its atoms is too low, by up to about half where that atom is much the lighter. Reactants and products are each at their lowest found, and apart, from runs that aren't among those timed here. Free molecules and solids were relaxed in rev-vdW-DF2 too, in cells and meshes of their own, and each method has one cutoff for them and the slab. Atoms count as bonded within 1.22 times the sum of their covalent radii plus 0.1 Å, and hollows of different stacking aren't told apart.", "search": "The learned potential PET-MAD began 18 scans and 40 guesses with the bonds half made, and refined the lowest, which it also tried at 24 other places. Another learned potential climbed from 32 copies of the lowest tops. DFT tried 3 of the lowest paths, and a lower one may exist. Moves between sites and conformers are taken to be faster than the step. One calculator jumped between all these structures, which is the likely cause of any warning on its trajectory's energy.", "known_errors": ["Against 15 barriers of small molecules on Ru, Rh, Ir and NiAl, derived from measurements (three are those of functionals that match molecular beams, one of them RPBE), the mean absolute error was 0.41 eV (46% of the mean size) in rev-vdW-DF2, 0.50 (55%) in r²SCAN+rVV10, 0.35 (39%) in optB88-vdW and 0.16 (18%) in RPBE. On average rev-vdW-DF2 put the 7 from the gas 0.56 eV (77%) too low, the 5 splittings on the surface 0.29 eV (31%) too low and the 3 recombinations 0.28 eV (22%) too high. In rev-vdW-DF2, 29 differences between them of over 0.2 eV (0.87 on average) were 58% off, and 86% had the right sign. So rev-vdW-DF2 missed our pass mark (0.2 eV and 25%, with differences under 50% off and 85% right in sign). RPBE met it. Trends between faces are barely tested. No measured case had a halogen, a precursor or a large ligand, or was on Mo or a silicide.", "A random 162 steps were searched again on PET-MAD alone, about three times as hard and from another seed. In rev-vdW-DF2 its top was over 0.1 eV lower (about 14% of a typical barrier) in 24, and that much higher in 11. Only 10 of the lower ones were converged saddles that lead to the products, and those were at most 0.5 eV lower.", "As a test of the program alone, VASP made r²SCAN+rVV10 single points on the same structures for 1099 steps of smaller fragments without spin. Its barriers differed from our DFT code's by a mean 0.004 eV (0.6% of their mean size), and by at most 0.03."], "outcome": "The top is a saddle that was converged on DFT's forces, with a negative curvature along its mode. DFT relaxations from its two sides gave the structures before and after it. Those could stop at 0.05 eV/Å, so either may be a shelf and no true minimum.", "top_above_the_reactants_eV": {"rev-vdW-DF2": 0.75, "r²SCAN+rVV10": 0.8, "optB88-vdW": 0.78, "RPBE": 0.8, "range": "0.05 eV, 6% of their mean size (0.05 eV without RPBE)"}, "top_above_the_free_molecule_eV": {"rev-vdW-DF2": -0.82, "r²SCAN+rVV10": -1.02, "optB88-vdW": -0.75, "RPBE": -0.13, "range": "0.89 eV, 131% of their mean size (0.27 eV without RPBE)", "signs": "agree"}, "reaction_energy_eV": {"rev-vdW-DF2": 0.1, "r²SCAN+rVV10": 0.03, "optB88-vdW": 0.09, "RPBE": 0.08, "range": "0.07 eV, of values near zero (0.07 eV without RPBE)", "signs": "too near zero to tell"}, "rates": {"about": "By transition-state theory, at kT/h over the highest in free energy of the top and the two sides, with no tunnelling, diffusion or count of equivalent paths. Where two fragments meet, a constant is per site, and is to be multiplied by both coverages. The adsorbate's atoms vibrate harmonically on a rigid slab, with imaginary modes and those under 50 cm⁻¹ raised to that, which understates the entropy of what is loosely bound.", "°C": [200, 300, 400], "forward": {"rev-vdW-DF2_zero_point_change_to_the_top_eV": -0.22, "rev-vdW-DF2_prefactor_over_the_top_at_300_°C_per_s": "4.0e+12", "log10_rate_constant_per_s": {"rev-vdW-DF2": [6.9, 8.0, 8.7], "r²SCAN+rVV10": [6.4, 7.5, 8.3], "optB88-vdW": [6.5, 7.7, 8.5], "RPBE": [6.4, 7.5, 8.3], "range": [0.5, 0.5, 0.4], "range_without_RPBE": [0.5, 0.5, 0.4]}}, "backward": {"rev-vdW-DF2_zero_point_change_to_the_top_eV": -0.04, "rev-vdW-DF2_prefactor_over_the_top_at_300_°C_per_s": "1.9e+12", "log10_rate_constant_per_s": {"rev-vdW-DF2": [5.7, 6.9, 7.7], "r²SCAN+rVV10": [4.6, 5.9, 6.9], "optB88-vdW": [5.3, 6.5, 7.4], "RPBE": [5.0, 6.3, 7.2], "range": [1.1, 1.0, 0.8], "range_without_RPBE": [1.1, 1.0, 0.8]}}, "from_the_gas": {"about": "Of an ideal gas that is trapped at every collision, and then either leaves or takes this step, on 15 sites a nm².", "collisions_per_site_and_s_at_10_Pa": [14000.0, 13000.0, 12000.0], "log10_chance_per_collision": {"rev-vdW-DF2": [0.0, 0.0, 0.0], "r²SCAN+rVV10": [0.0, 0.0, 0.0], "optB88-vdW": [0.0, 0.0, 0.0], "RPBE": [-1.5, -1.9, -2.1], "range": [1.5, 1.9, 2.1], "range_without_RPBE": [0.0, 0.0, 0.0]}}}, "in_rev-vdW-DF2": {"apart": {"CH3NH2*": "N to 1 Si", "CH3NH*": "N to 1 Si", "H*": "H to 1 Ir"}, "along_the_path": {"before": {"eV_against_the_top_on_the_structures_mesh": -0.72, "parting_N5–H6_Å": 1.03, "bonded": "N to 1 Si"}, "top": {"eV_against_the_top_on_the_structures_mesh": 0.0, "parting_N5–H6_Å": 1.45, "bonded": "N to 1 Si; H to 1 Ir"}, "after": {"eV_against_the_top_on_the_structures_mesh": -0.67, "parting_N5–H6_Å": 2.69, "bonded": "N to 1 Si; H to 1 Ir"}}, "at_the_top": {"bonds_to_the_slab_Å": {"N5–Si(s)": [1.83], "H6–Ir(s)": [1.83]}, "own_bonds_Å": {"C1–H2": 1.1, "C1–H3": 1.1, "C1–H4": 1.1, "C1–N5": 1.47, "N5–H7": 1.03}, "bader_charge_e": -0.34, "bader_charges_e": {"C1": 0.32, "H2": 0.02, "H3": 0.02, "H4": 0.04, "N5": -1.3, "H6": 0.19, "H7": 0.37}, "work_function_eV": {"clean": 4.95, "with_it": 4.45}, "d_band_centre_of_the_bonded_atoms_when_clean_eV": -2.08, "largest_move_of_a_slab_atom_Å": 0.15, "wavenumbers_cm-1": "1143i 75 101 140 235 286 496 610 978 1018 1068 1096 1201 1304 1402 1431 1447 2926 2985 3018 3381", "structure_Å": "C1 0.00 0.00 2.61; H2 -0.90 -0.55 2.94; H3 0.57 0.32 3.49; H4 0.62 -0.68 2.01; N5 -0.35 1.16 1.79; H6 0.67 1.73 0.93; H7 -0.70 1.96 2.33; Si(s) -1.10 1.03 0.12; Ir(s) 0.87 2.23 -0.82"}}, "notes": ["No barrier was sought between the gas and its adsorbed state."], "run_times": ["a search for a fragment's poses with the learned potential PET-MAD (103 atoms): 153 s on 16 vCPUs (AMD EPYC).", "a search for a step's saddles with the learned potential PET-MAD (103 atoms): 448 s on 16 vCPUs (AMD EPYC).", "rev-vdW-DF2 search for a saddle and its ends in our DFT code, with the learned potential PET-MAD choosing the steps (103 atoms): 843 s on 16 vCPUs (AMD EPYC).", "rev-vdW-DF2 relaxation of a slab in our DFT code (96 atoms): 55 s on 16 vCPUs (AMD EPYC).", "rev-vdW-DF2 single point on a slab in our DFT code, with a search for lower electronic states, 3 runs (96 to 103 atoms): 29 to 681 s each on 16 vCPUs (AMD EPYC, Intel Xeon).", "r²SCAN+rVV10 single point on a slab in our DFT code, with a search for lower electronic states, 2 runs (96 to 103 atoms): 116 to 186 s each on 16 vCPUs (AMD EPYC).", "optB88-vdW single point on a slab in our DFT code, with a search for lower electronic states, 2 runs (96 to 103 atoms): 31 to 103 s each on 16 vCPUs (AMD EPYC, Intel Xeon).", "RPBE single point on a slab in our DFT code, with a search for lower electronic states, 2 runs (96 to 103 atoms): 21 to 123 s each on 16 vCPUs (AMD EPYC, Intel Xeon).", "searches for saddles and their ends with a learned potential, and not DFT (103 atoms): 23 s on one shared H100.", "rev-vdW-DF2 force constants of an adsorbate by finite differences in our DFT code, 2 runs (103 atoms): 539 to 542 s each on 16 vCPUs (AMD EPYC, Intel Xeon)."]}